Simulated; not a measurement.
{"material": "amorphous Zr₆₃Ta₂₀La₁₇ oxide", "family": "amorphous high-κ oxides", "design": {"base": "Zr", "second": "La", "second_percent": 17, "third": "Ta", "third_percent": 20, "fourth": null, "fourth_percent": 0, "nitrogen": 0}, "nominal_atomic_percent": {"La": 5.64, "O": 66.83, "Ta": 6.63, "Zr": 20.9}, "method": "One cell of this glass, which learned potentials quenched from the melt and DFT then relaxed. One cell's values scatter about the glass's. Springs kept the hot anions from pairing. So fast a quench leaves more disorder than a real glass has, and the composition may really crystallise or unmix. VASP then calculated the cells in r²SCAN+rVV10 at one k-point, without spin. A learned potential proposes how the ions follow a strain or a field, and directions in which it slides are pinned. That can leave one cell's modulus a fifth too high. The moduli are Voigt's averages, an upper bound. Neighbours are counted within 1.32 times the cation's usual distance to its three nearest anions, and their means are over the cations. The mean bond length averages each kind of bond's median. The formation energy is from the elements' crystals and molecules, with no correction. The electrons' responses are plain r²SCAN's. The spectrum is of independent electrons on a finer mesh, with the empty bands raised by HSE06's shift. Tauc's line is fitted where α is 30,000 to 200,000 per cm, and no gap is given where it ends well below the cells' lowest transitions. The index is at 633 nm, from ε∞ in a finite field, with that spectrum's dispersion.", "check_against_measurements": {"summary": "Against measurements on dense films and bulk glasses of oxides and oxynitrides, this method's mean error, and its root-mean-square error in a change, were: density 1% low and 5% (45 cases); Young's modulus 18% low and 21% (29 cases); index 1% high and 3% (34 cases); dielectric constant κ 3% low and 37% (76 cases); Tauc gap 13% low and 23% (31 cases, and 1 with no value). Over amorphous materials of all sorts, they were 1% high and 2% for 50 bond lengths, and 1% high and 13% for 53 coordination numbers. No formation energy or thermal conductivity was compared.", "properties": {"density": {"bar": "met", "least_change_taken_as_resolved": "12%"}, "Young's modulus": {"bar": "missed, with an error in a change of 21% (23% among films), against a bar of 11% and 64% for predicting no change", "least_change_taken_as_resolved": "26%"}, "refractive index": {"bar": "missed, with an error in a change of 4.1% among films, against a bar of 3.5% and 19% for predicting no change", "least_change_taken_as_resolved": "7%"}, "dielectric constant κ": {"bar": "missed, with an error in a change of 37% (45% among films), against a bar of 15% and 90% for predicting no change", "least_change_taken_as_resolved": "57%"}, "Tauc gap": {"bar": "missed, with an error in a change of 23%, against a bar of 9% and 39% for predicting no change", "least_change_taken_as_resolved": "26%"}, "mean bond length": {"bar": "missed, with an error in a change of 2.7% among films, against a bar of 2% and 22% for predicting no change", "least_change_taken_as_resolved": "4%"}, "mean coordination number": {"bar": "missed, with an error in a change of 13% (15% among films), against a bar of 10% and 69% for predicting no change", "least_change_taken_as_resolved": "17%"}}}, "known_limit": "In the comparison with measurements, five of nine films with much La or Zr had a calculated κ of 1.6 to 1.8 times the measured one, though two of LaLuO₃ had a third too little. So a rise in κ that comes from adding either may not be real.", "atoms_in_the_cell": {"La": 5, "O": 65, "Ta": 7, "Zr": 20}, "density_g_per_cm3": 6.419, "youngs_modulus_gpa": 117.907, "mean_coordination": 6.688, "mean_bond_length_angstrom": 2.192, "formation_energy_ev_per_atom": -3.565, "bulk_modulus_gpa": 92.232, "shear_modulus_gpa": 45.809, "failures": [], "structure_from_the_learned_potential": {"cubic_cell_side_angstrom": 10.834, "positions_angstrom": {"La": [[5.347, 5.614, 10.208], [0.734, 0.69, 9.107], [0.061, 5.157, 1.754], [3.963, 10.517, 6.651], [7.059, 0.988, 1.798]], "O": [[9.984, 7.852, 0.993], [0.819, 3.553, 8.511], [10.008, 2.419, 5.324], [1.688, 4.103, 5.803], [0.409, 10.54, 0.629], [3.075, 9.505, 1.49], [10.824, 2.873, 2.836], [7.428, 6.399, 0.669], [4.143, 3.074, 10.764], [2.836, 9.297, 4.171], [2.006, 9.205, 6.641], [2.464, 6.443, 5.165], [3.265, 4.682, 8.923], [5.325, 10.822, 0.07], [4.112, 8.029, 8.409], [7.294, 3.593, 6.275], [4.711, 1.589, 2.158], [9.546, 0.42, 2.886], [4.591, 0.891, 4.747], [5.913, 10.28, 8.163], [7.176, 0.952, 6.311], [6.771, 1.739, 9.017], [0.304, 9.19, 8.626], [1.703, 0.891, 2.952], [5.452, 6.891, 3.625], [6.212, 6.01, 7.929], [9.643, 5.27, 6.798], [7.959, 7.592, 3.121], [8.456, 4.445, 2.548], [6.945, 2.886, 0.377], [2.057, 1.541, 6.376], [7.631, 5.526, 4.894], [5.193, 3.805, 3.978], [10.685, 7.957, 5.652], [2.284, 4.153, 1.257], [7.867, 7.482, 6.692], [9.599, 4.145, 10.662], [2.673, 2.081, 9.125], [10.476, 5.201, 4.154], [0.258, 0.088, 5.081], [9.179, 1.656, 0.637], [4.331, 4.124, 6.256], [5.23, 9.489, 3.013], [7.582, 2.104, 4.055], [5.547, 4.838, 1.514], [7.912, 9.925, 4.139], [0.967, 5.38, 10.343], [0.916, 2.258, 0.163], [9.185, 1.342, 8.856], [2.24, 8.237, 10.244], [6.159, 8.061, 9.928], [1.754, 7.111, 2.113], [8.127, 9.272, 8.78], [9.278, 6.992, 9.115], [8.218, 4.283, 8.64], [4.613, 1.925, 7.417], [7.997, 9.651, 1.016], [3.355, 10.54, 9.179], [0.3, 8.998, 3.123], [5.467, 8.731, 6.025], [0.821, 6.513, 7.766], [9.128, 10.327, 6.789], [3.508, 5.496, 2.972], [2.732, 3.176, 3.789], [4.411, 7.326, 0.809]], "Ta": [[2.143, 3.762, 10.225], [7.668, 0.299, 8.033], [1.067, 9.278, 4.874], [3.375, 4.755, 4.685], [7.687, 5.357, 6.883], [10.832, 1.368, 1.634], [8.335, 2.818, 10.029]], "Zr": [[2.826, 3.194, 7.387], [1.112, 8.627, 1.008], [9.625, 8.373, 7.546], [6.412, 8.533, 4.288], [3.671, 0.108, 2.98], [8.189, 7.991, 10.614], [8.8, 3.878, 4.403], [6.215, 8.152, 7.85], [6.969, 5.79, 2.598], [4.296, 9.102, 10.444], [4.113, 3.549, 2.029], [4.674, 1.371, 9.559], [1.126, 2.117, 4.642], [5.71, 2.508, 5.506], [3.695, 7.573, 2.618], [10.316, 5.091, 8.936], [2.041, 8.003, 8.288], [8.885, 0.676, 5.021], [9.151, 9.129, 2.575], [0.569, 5.914, 5.723]]}}, "structure_relaxed_by_dft": {"cubic_cell_side_angstrom": 10.767, "positions_angstrom": {"La": [[5.377, 5.45, 10.096], [0.663, 0.795, 8.407], [10.758, 5.171, 1.734], [4.003, 10.441, 6.556], [7.001, 1.0, 1.766]], "O": [[9.916, 7.667, 1.015], [0.803, 3.5, 8.415], [9.964, 2.407, 5.348], [1.784, 4.226, 5.802], [0.057, 10.275, 0.99], [3.002, 9.398, 1.523], [10.671, 2.82, 2.838], [7.364, 6.213, 0.608], [4.03, 2.991, 10.706], [2.903, 9.292, 4.216], [1.895, 9.368, 6.691], [2.484, 6.56, 5.053], [3.259, 4.6, 8.877], [5.203, 10.729, 0.154], [4.114, 7.987, 8.258], [7.343, 3.564, 6.18], [4.715, 1.626, 2.17], [9.35, 0.445, 2.905], [4.525, 0.966, 4.701], [5.838, 10.232, 8.196], [7.125, 0.86, 6.291], [6.716, 1.675, 9.064], [0.318, 9.155, 8.786], [1.71, 0.945, 2.865], [5.311, 6.834, 3.718], [6.123, 5.981, 7.782], [9.633, 5.234, 6.749], [7.809, 7.546, 2.897], [8.334, 4.386, 2.542], [6.828, 3.018, 0.355], [1.966, 1.593, 6.374], [7.585, 5.555, 4.845], [5.227, 3.891, 3.916], [10.636, 7.954, 5.669], [2.097, 3.922, 1.288], [7.909, 7.432, 6.709], [9.567, 4.154, 10.588], [2.655, 2.018, 8.98], [10.419, 5.174, 4.135], [0.274, 0.124, 4.97], [9.045, 1.699, 0.65], [4.425, 4.169, 6.21], [5.369, 9.6, 2.98], [7.5, 2.047, 4.058], [5.386, 4.831, 1.484], [8.149, 9.605, 4.339], [1.017, 5.308, 10.248], [0.87, 2.017, 0.021], [9.112, 1.442, 8.788], [2.344, 8.048, 10.206], [6.113, 7.942, 9.86], [1.689, 7.001, 2.019], [8.058, 9.211, 8.735], [9.236, 6.945, 9.096], [8.11, 4.322, 8.587], [4.629, 1.932, 7.338], [7.953, 9.587, 0.984], [3.306, 10.391, 9.1], [0.357, 8.821, 3.153], [5.549, 8.742, 5.969], [0.813, 6.57, 7.728], [9.274, 10.387, 6.903], [3.37, 5.428, 2.881], [2.781, 3.196, 3.856], [4.458, 7.286, 0.904]], "Ta": [[2.072, 3.616, 10.163], [7.638, 0.297, 8.032], [1.095, 9.241, 4.852], [3.441, 4.846, 4.673], [7.661, 5.363, 6.821], [10.724, 1.339, 1.567], [8.249, 2.869, 9.981]], "Zr": [[2.909, 3.245, 7.332], [1.082, 8.527, 0.92], [9.637, 8.354, 7.578], [6.433, 8.477, 4.203], [3.688, 0.113, 2.911], [8.116, 7.87, 10.616], [8.754, 3.844, 4.39], [6.2, 8.106, 7.786], [6.834, 5.708, 2.591], [4.309, 8.966, 10.404], [4.001, 3.519, 2.021], [4.594, 1.265, 9.48], [1.128, 2.141, 4.55], [5.719, 2.515, 5.432], [3.58, 7.485, 2.641], [10.281, 5.084, 8.865], [2.08, 8.04, 8.262], [8.844, 0.649, 5.01], [9.174, 9.118, 2.525], [0.582, 5.933, 5.682]]}}, "run_times": ["melt and quench on the learned potential PET-MAD-S 1.6 (with VASP's single points, to correct its pressure), 6 runs (96 to 100 atoms): 5,018 to 6,897 s each on 4 vCPUs (AMD EPYC).", "r²SCAN+rVV10 relaxation in VASP, 6 runs (96 to 100 atoms): 284 to 1,498 s each on 16 vCPUs (AMD EPYC, Intel Xeon).", "r²SCAN response to a field in VASP, 4 runs (96 to 100 atoms): 1,587 to 4,042 s each on 16 vCPUs (AMD EPYC, Intel Xeon).", "r²SCAN+rVV10 force constants in VASP, 4 runs (96 to 100 atoms): 604 to 1,046 s each on 16 vCPUs (AMD EPYC, Intel Xeon).", "r²SCAN+rVV10 elastic constants in VASP, 6 runs (96 to 100 atoms): 817 to 1,420 s each on 16 vCPUs (AMD EPYC, Intel Xeon).", "HSE06 levels in VASP, 4 runs (96 to 100 atoms): 390 to 499 s each on 16 vCPUs (AMD EPYC).", "r²SCAN optical spectrum in VASP, 4 runs (96 to 100 atoms): 930 to 1,309 s each on 16 vCPUs (AMD EPYC)."]}